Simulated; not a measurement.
{"formula": "Rb2Cu(O2)Cl4", "space_group": "I4/mmm", "property": "magnetic ground state among collinear orders", "method": {"name": "r²SCAN+rVV10", "program": "dft", "known_error": "On insulators without a U in our tests, it told rightly whether a magnet has a net moment or is an antiferromagnet in 124 of 135, missed measured ordered moments by 0.4 μB on average, and gave an order to 9 of 22 that really have none. Its competing phases and elements may have used any of our builds. Put on one zero, their energies agreed within 0.13 meV per atom in nine of ten, but about one magnetic run in fifty ended in another state."}, "notes": ["The moments are spins alone, and a site's is that within a sphere whose radius is about 0.4 of its atom's shortest bond.", "Without a U, the gap in r²SCAN+rVV10 of a compound with moments on an open d shell can be several times too narrow."], "caution": "Some of these results are doubtful; see the notes after them.", "structure": {"cell": {"a": 7.584, "c": 8.014}, "sites": [["Rb", "4d", 0, 0.5, 0.25], ["Cu", "2a", 0, 0, 0], ["O", "4e", 0, 0, 0.4248], ["Cl", "8h", 0.2112, 0.2112, 0]], "relaxed_in": "r²SCAN+rVV10", "starting_structure": "a calculated one, made by putting other elements into a structure from the Materials Project or the Crystallography Open Database and relaxing it with the learned potential PET-OMat"}, "values": {"magnetic_order": "antiferromagnetic", "kind_of_order_is_decided_in_this_method": true, "net_moment_μB_per_formula_unit": 0.0, "site_moments_μB": {"Cu": [0.56, -0.56], "O": [0.56, -0.56], "Cl": [0.09, -0.09]}, "list_of_orders": [{"order": "the ground state's order (spins opposed in all of the Cu–Cu pairs at 6.69 Å)", "energy_meV_per_magnetic_atom": -18.4}, {"order": "parallel spins, with other directions of the spins on O (a net 3.0 μB per formula unit)", "energy_meV_per_magnetic_atom": -17.5}, {"order": "spins opposed in half of the Cu–Cu pairs at 6.69 Å", "energy_meV_per_magnetic_atom": -10.8}, {"order": "spins opposed in half of the Cu–Cu pairs at 6.69 Å, with other directions of the spins on O (a net 2.0 μB per formula unit)", "energy_meV_per_magnetic_atom": -10.3}, {"order": "parallel spins on Cu with O opposed", "energy_meV_per_magnetic_atom": 0}]}, "ground_state": {"method": "r²SCAN+rVV10", "program": "dft", "energy_above_hull_meV_per_atom": 24}, "notes_on_the_results": {"notes": ["By their coarse meshes of k-points, the list's energies can be several meV off.", "Spins are opposed in all of the Cu–Cu pairs at 6.69 Å and in none at 7.58 Å. The spins form alternating (001) layers, 4.0 Å apart. With its spins parallel, the net moment is 3.00 μB per formula unit, which counts the spin outside the spheres too.", "This is the lowest state found from 31 collinear starts. The list's distances and energies, per Cu, are from rougher runs with fewer k-points, on one structure close to the final one. With the full k-points, and relaxed only where that promised a gain, this state lies 1.0 meV per Cu below parallel spins. Relaxing this order promised next to no gain, so its structure is the one to which the parallel start relaxed. Spins are opposed in all of the contacts between its O₂ radicals and their nearest Cu atoms, at 3.40 Å. In the list, each spin on O was started as it lies to its nearest metal spin in this state, unless it has other directions. The list leaves out further states."]}}